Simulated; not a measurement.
{"formula": "CeCoSb2", "space_group": "P4/nmm", "property": "relaxed structure and formation energy", "method": {"name": "r²SCAN", "program": "dft", "known_error": "On magnetic metals in our tests, it missed measured formation enthalpies by 0.08 eV per atom and volumes by 2% on average."}, "notes": ["A learned potential took the relaxation's first steps, and DFT finished it. No distortion of lower symmetry was looked for, except any that an order of spins or orbitals brings, so the crystal may be unstable against one.", "The values with spin–orbit coupling rest on a further run, with no atom moved and the spins started along c. All the others leave it out.", "The hull is built from a list of measured and predicted phases of these elements, in the same method. Most of those were relaxed by a learned potential and then loosely by DFT, which in a few left the potential's cell as it was.", "In our tests the cohesive energies of 22 transition metals missed by 0.4 eV per atom on average, and a compound carries its elements' errors in proportion.", "The states at the Fermi level are averaged over about 0.1 eV.", "A label such as Sb1 counts that element's sites, in the structure's order.", "Our list of phases has no other structure of this formula, so none was compared.", "r²SCAN leaves the 4f electron of trivalent Ce at the Fermi level, which can make an insulator a metal. A partly filled 4f shell has several states in r²SCAN, and a calculation can end in one that is up to 0.1 eV per atom above the lowest. r²SCAN puts the magnetic metals Cr, Fe and Co too low in energy beside many of their compounds, so one that has been made can seem unstable, most of all where that element is among its competing phases. In our tests, the formation energies of CoSb, Co₂P, Zr₂Co, HfCo₂, FeGe, FeSi and Cr₃Si lay about 0.1 to 0.2 eV per atom above measured ones, but those of Pt's alloys with Cr or Fe (CrPt₃, FePt, FePt₃ and Fe₃Pt) lay about as far below.", "r²SCAN can give a metal moments that are too large, or that the real one lacks, and can choose the wrong order.", "The moment on Ce is the spin alone, without the orbital moment, which opposes the spin and is usually larger."], "caution": "Some of these results are doubtful; see the notes after them.", "values": {"formation_energy_eV_per_atom": -0.689, "energy_above_hull_meV_per_atom": 65, "cohesive_energy_eV_per_atom": 4.14, "band_gap_eV": 0.0, "states_at_fermi_level_per_eV_per_atom": 1.11, "unenhanced_sommerfeld_coefficient_mJ_per_K2_per_mol_of_atoms": 2.61, "density_g_per_cm3": 7.85, "volume_Å3_per_atom": 23.4, "magnetic_order": "ferrimagnetic", "kind_of_order_is_decided_in_this_method": false, "net_moment_μB_per_formula_unit": 0.4, "formation_energy_with_spin_orbit_eV_per_atom": -0.69, "band_gap_with_spin_orbit_eV": 0.0, "states_at_fermi_level_with_spin_orbit_per_eV_per_atom": 1.14, "dimensions_of_bonding": 3, "is_polar": false, "nearest_neighbours_Å": {"Co–Sb": 2.56, "Sb–Sb": 3.1, "Ce–Co": 3.17}, "neighbours": {"Ce": "4 Co at 3.17 Å and 8 Sb (4 at 3.26 and 4 at 3.37 Å) [1 more Sb at 3.60 Å]", "Co": "4 Sb at 2.56 Å, 4 Co at 3.10 Å and 4 Ce at 3.17 Å", "Sb1": "4 Sb at 3.10 Å and 4 Ce at 3.37 Å", "Sb2": "4 Co at 2.56 Å and 4 Ce at 3.26 Å [1 more Ce at 3.60 Å]"}, "lowest_mixture_of_other_formulas": [{"formula": "CeSb", "space_group": "Fm-3m", "share_of_atoms": 0.5, "formation_energy_eV_per_atom": -1.414, "structure_is_from": "the Materials Project"}, {"formula": "CoSb3", "space_group": "Im-3", "share_of_atoms": 0.333, "formation_energy_eV_per_atom": -0.142, "structure_is_from": "the Materials Project"}, {"formula": "Co", "share_of_atoms": 0.167}], "energy_above_that_mixture_meV_per_atom": 65}, "structure": {"origin_choice": 2, "cell": {"a": 4.391, "c": 9.708}, "sites": [["Ce", "2c", 0.25, 0.25, 0.2362], ["Co", "2a", 0.75, 0.25, 0], ["Sb", "2b", 0.75, 0.25, 0.5], ["Sb", "2c", 0.25, 0.25, 0.8653]], "relaxed_in": "r²SCAN", "before_relaxation": {"source": "a calculated one from the Materials Project", "space_group": "P4/nmm", "origin_choice": 2, "cell": {"a": 4.4, "c": 9.702}, "sites": [["Ce", "2c", 0.25, 0.25, 0.2364], ["Co", "2a", 0.75, 0.25, 0], ["Sb", "2b", 0.75, 0.25, 0.5], ["Sb", "2c", 0.25, 0.25, 0.8656]]}}, "notes_on_the_results": {"notes": ["The formation energy is relative to fcc Ce, ferromagnetic fcc Co (lower in r²SCAN than its usual form) and rhombohedral Sb.", "The relaxed crystal is itself among the listed phases, one from the Materials Project, and the Materials Project or the COD lists a sample in its space group.", "The magnetic order is undecided, since the lowest states are too close to rank with confidence."]}, "run_times": {"relaxation_and_ground_state": ["r²SCAN single point, 9 runs (8 atoms): from 21 s (256 k-points, light settings) to 3.5 min (256 k-points, spin-polarised, light settings) on 4 vCPUs (AMD EPYC), summing to 15 min.", "r²SCAN single point, 7 runs (16 atoms, spin-polarised): from 60 s to 3.5 min (both of those: 128 k-points, light settings) on 16 vCPUs (AMD EPYC), summing to 13 min.", "r²SCAN relaxation, 6 runs (spin-polarised): from 60 s (8 atoms, 512 k-points, 4 steps) to 6.5 min (16 atoms, 256 k-points, 9 steps) on 16 vCPUs (AMD EPYC), summing to 16 min.", "r²SCAN single point with band energies (8 atoms, 512 k-points, bands at 126 k-points, spin-polarised): 45 s on 16 vCPUs (AMD EPYC).", "r²SCAN single point with density of states (8 atoms, 147 k-points, 1,176-point k-mesh for the density of states, spin-polarised): 25 s on 16 vCPUs (AMD EPYC).", "r²SCAN+SOC single point with density of states (8 atoms, 147 k-points, 1,176-point k-mesh for the density of states): 2.6 min on 16 vCPUs (AMD EPYC).", "Together these used 9.8 vCPU-hours."]}}